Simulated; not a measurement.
{"material": "amorphous In₃₅Sn₃₃Zn₃₂ oxide", "family": "amorphous oxide semiconductors", "design": {"base": "In", "second": "Zn", "second_percent": 32, "third": "Sn", "third_percent": 33, "fourth": null, "fourth_percent": 0}, "nominal_atomic_percent": {"In": 13.97, "O": 60.08, "Sn": 13.17, "Zn": 12.77}, "method": "One cell of this glass, which learned potentials quenched from the melt and DFT then relaxed. One cell's values scatter about the glass's. Springs kept the hot anions from pairing. So fast a quench leaves more disorder than a real glass has, and the composition may really crystallise or unmix. VASP then calculated the cells in r²SCAN+rVV10 at one k-point, without spin. A cell counts as relaxed if no force is over 0.15 eV/Å. A learned potential proposes how the ions follow a strain or a field, and directions in which it slides are pinned. That can leave one cell's modulus a fifth too high. The moduli are Voigt's averages, an upper bound. Neighbours are counted within 1.32 times the cation's usual distance to its three nearest anions, and their means are over the cations. The mean bond length averages each kind of bond's median. The formation energy is from the elements' crystals and molecules, whose runs had their own cutoff and k-meshes, with no correction. The electrons' responses are plain r²SCAN's. ε∞ is from our DFT code, by perturbation theory on a 3×3×3 mesh, with the cells as VASP had relaxed them. The ions' part of κ is VASP's, with Born charges from a finite field at one k-point. The spectrum is VASP's, of independent electrons on a 3×3×3 mesh, with the empty bands raised by HSE06's shift. Tauc's line is fitted where α is 30,000 to 200,000 per cm, and no gap is given where it ends well below the cells' lowest transitions. The index is at 633 nm, from our DFT code's ε∞, with that spectrum's dispersion.", "check_against_measurements": {"summary": "Against measurements on dense films and bulk glasses of oxides and oxynitrides, this method's mean error, and its root-mean-square error in a change, were: density 1% low and 5% (45 cases); Young's modulus 18% low and 21% (29 cases); index 1% high and 3% (34 cases); dielectric constant κ 3% low and 37% (76 cases); Tauc gap 13% low and 23% (31 cases, and 1 with no value). Over amorphous materials of all sorts, they were 1% high and 2% for 50 bond lengths, and 1% high and 13% for 53 coordination numbers. No formation energy or thermal conductivity was compared. Those cases had ε∞ from VASP's finite field at one k-point, so the index and κ with our DFT code's ε∞ haven't been compared with measurements.", "properties": {"density": {"bar": "met", "least_change_taken_as_resolved": "12%"}, "Young's modulus": {"bar": "missed, with an error in a change of 21% (23% among films), against a bar of 11% and 64% for predicting no change", "least_change_taken_as_resolved": "26%"}, "refractive index": {"bar": "missed, with an error in a change of 4.1% among films, against a bar of 3.5% and 19% for predicting no change", "least_change_taken_as_resolved": "7%"}, "dielectric constant κ": {"bar": "missed, with an error in a change of 37% (45% among films), against a bar of 15% and 90% for predicting no change", "least_change_taken_as_resolved": "57%"}, "mean bond length": {"bar": "missed, with an error in a change of 2.7% among films, against a bar of 2% and 22% for predicting no change", "least_change_taken_as_resolved": "4%"}, "mean coordination number": {"bar": "missed, with an error in a change of 13% (15% among films), against a bar of 10% and 69% for predicting no change", "least_change_taken_as_resolved": "17%"}}}, "atoms_in_the_cell": {"In": 14, "O": 60, "Sn": 13, "Zn": 13}, "density_g_per_cm3": 6.269, "youngs_modulus_gpa": 101.957, "mean_coordination": 5.175, "mean_bond_length_angstrom": 2.068, "formation_energy_ev_per_atom": -1.702, "static_dielectric_constant": 13.268, "refractive_index": 2.142, "bulk_modulus_gpa": 99.395, "shear_modulus_gpa": 38.357, "electronic_dielectric_constant": 4.297, "hse06_gap_between_levels_at_gamma_ev": 2.013, "failures": [], "structure_from_the_learned_potential": {"cubic_cell_side_angstrom": 10.972, "positions_angstrom": {"In": [[5.094, 2.247, 1.843], [9.283, 9.137, 7.341], [6.666, 9.749, 5.672], [10.329, 0.357, 5.137], [7.986, 2.868, 4.347], [2.957, 6.745, 5.047], [0.593, 2.216, 0.855], [0.551, 6.185, 7.059], [6.856, 3.254, 7.37], [1.826, 4.961, 10.397], [6.158, 9.559, 1.282], [10.822, 7.768, 10.51], [10.941, 5.337, 3.179], [3.393, 4.277, 7.064]], "O": [[7.918, 10.328, 2.27], [8.091, 3.984, 9.113], [4.65, 7.885, 8.108], [7.909, 1.155, 10.825], [2.463, 9.343, 2.457], [2.097, 0.119, 4.911], [7.409, 5.526, 6.603], [2.008, 9.282, 8.23], [10.331, 0.301, 0.905], [5.08, 2.951, 10.601], [3.921, 1.289, 3.43], [10.477, 9.837, 3.674], [9.595, 5.513, 1.579], [10.595, 8.55, 1.427], [5.0, 10.882, 5.58], [4.584, 5.6, 5.735], [10.059, 9.384, 9.35], [0.445, 2.138, 5.527], [7.03, 2.276, 2.587], [5.389, 9.296, 3.369], [1.308, 1.077, 2.481], [9.3, 4.587, 4.53], [9.566, 2.859, 1.27], [7.493, 7.826, 1.818], [5.205, 0.47, 0.799], [3.159, 8.724, 5.308], [4.62, 4.062, 2.614], [10.286, 1.164, 8.658], [1.047, 6.584, 9.203], [7.077, 4.768, 0.534], [5.219, 4.309, 8.146], [10.404, 4.531, 7.621], [1.714, 5.979, 1.379], [2.245, 3.448, 8.661], [9.37, 1.493, 3.662], [8.48, 10.775, 6.135], [9.395, 6.273, 10.005], [9.818, 7.055, 3.784], [3.258, 2.921, 5.538], [4.312, 0.817, 8.975], [1.074, 5.84, 5.026], [0.04, 10.077, 6.673], [2.113, 8.326, 10.771], [4.911, 7.849, 0.992], [7.856, 8.372, 4.66], [1.345, 3.69, 3.093], [6.894, 1.326, 8.174], [6.139, 3.13, 5.339], [9.589, 7.039, 6.913], [6.826, 5.882, 3.722], [1.527, 1.014, 10.201], [6.669, 9.8, 10.185], [0.026, 3.828, 10.361], [6.691, 6.391, 9.097], [7.253, 8.611, 7.36], [3.709, 6.642, 3.103], [2.519, 3.224, 0.537], [8.616, 2.651, 6.382], [2.605, 6.287, 7.253], [3.775, 5.852, 10.129]], "Sn": [[8.555, 5.78, 8.283], [1.978, 2.055, 4.196], [3.726, 10.205, 4.032], [8.981, 8.68, 2.877], [8.565, 1.192, 1.812], [2.894, 7.652, 8.954], [9.085, 4.361, 10.97], [6.094, 0.769, 9.925], [8.358, 6.41, 5.017], [0.659, 10.196, 2.09], [3.005, 7.617, 1.442], [5.623, 4.908, 10.105], [3.196, 2.084, 9.926]], "Zn": [[9.352, 0.055, 10.15], [2.872, 4.591, 2.266], [5.59, 6.377, 7.259], [7.716, 5.931, 1.931], [0.794, 10.677, 8.839], [5.627, 7.358, 2.95], [5.357, 4.631, 4.259], [0.144, 2.907, 8.625], [6.251, 8.404, 9.042], [8.715, 1.116, 7.582], [10.288, 3.584, 5.932], [4.812, 1.755, 5.251], [1.933, 9.743, 6.379]]}}, "structure_relaxed_by_dft": {"cubic_cell_side_angstrom": 10.953, "positions_angstrom": {"In": [[5.08, 2.242, 1.83], [9.258, 9.109, 7.333], [6.64, 9.72, 5.671], [10.314, 0.345, 5.136], [7.98, 2.875, 4.334], [2.953, 6.73, 5.03], [0.587, 2.217, 0.863], [0.554, 6.186, 7.04], [6.848, 3.261, 7.353], [1.811, 4.954, 10.372], [6.159, 9.532, 1.278], [10.79, 7.75, 10.504], [10.93, 5.344, 3.16], [3.403, 4.282, 7.051]], "O": [[7.903, 10.314, 2.272], [8.093, 3.968, 9.102], [4.651, 7.877, 8.139], [7.889, 1.19, 10.812], [2.456, 9.313, 2.452], [2.074, 0.11, 4.889], [7.396, 5.507, 6.595], [2.027, 9.29, 8.224], [10.305, 0.3, 0.899], [5.079, 2.935, 10.579], [3.908, 1.288, 3.408], [10.468, 9.819, 3.665], [9.578, 5.519, 1.569], [10.569, 8.531, 1.428], [4.984, 10.859, 5.556], [4.591, 5.609, 5.725], [10.026, 9.359, 9.336], [0.457, 2.128, 5.536], [7.005, 2.257, 2.597], [5.371, 9.266, 3.346], [1.311, 1.069, 2.469], [9.289, 4.586, 4.515], [9.549, 2.866, 1.296], [7.484, 7.811, 1.807], [5.187, 0.452, 0.798], [3.169, 8.705, 5.295], [4.62, 4.069, 2.583], [10.26, 1.153, 8.643], [1.038, 6.584, 9.186], [7.055, 4.743, 0.542], [5.21, 4.3, 8.147], [10.396, 4.534, 7.604], [1.681, 5.978, 1.371], [2.247, 3.45, 8.646], [9.358, 1.485, 3.666], [8.452, 10.737, 6.123], [9.379, 6.263, 9.985], [9.817, 7.056, 3.782], [3.252, 2.932, 5.517], [4.296, 0.799, 8.964], [1.079, 5.809, 5.012], [0.04, 10.025, 6.658], [2.11, 8.342, 10.757], [4.911, 7.826, 0.964], [7.83, 8.353, 4.649], [1.324, 3.673, 3.062], [6.869, 1.33, 8.155], [6.129, 3.126, 5.329], [9.575, 7.023, 6.886], [6.818, 5.869, 3.725], [1.521, 1.005, 10.193], [6.7, 9.801, 10.169], [0.023, 3.819, 10.346], [6.688, 6.38, 9.097], [7.226, 8.547, 7.344], [3.698, 6.62, 3.086], [2.518, 3.219, 0.54], [8.606, 2.644, 6.368], [2.607, 6.289, 7.244], [3.754, 5.854, 10.145]], "Sn": [[8.546, 5.768, 8.267], [1.97, 2.054, 4.184], [3.715, 10.186, 4.009], [8.968, 8.668, 2.872], [8.55, 1.193, 1.816], [2.884, 7.65, 8.947], [9.064, 4.348, 0.004], [6.081, 0.782, 9.912], [8.353, 6.404, 5.012], [0.66, 10.173, 2.074], [3.005, 7.598, 1.428], [5.601, 4.911, 10.096], [3.185, 2.076, 9.906]], "Zn": [[9.31, 0.05, 10.133], [2.863, 4.582, 2.247], [5.603, 6.416, 7.232], [7.693, 5.911, 1.932], [0.779, 10.652, 8.827], [5.616, 7.324, 2.953], [5.341, 4.611, 4.248], [0.123, 2.901, 8.601], [6.262, 8.379, 9.066], [8.691, 1.103, 7.564], [10.282, 3.582, 5.909], [4.81, 1.754, 5.217], [1.952, 9.738, 6.372]]}}, "run_times": ["r²SCAN response to a field in our DFT code, 4 runs (98 to 100 atoms): 28 to 35 s each on one H100."]}